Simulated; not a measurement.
{"formula": "Bi7O5F11", "space_group": "C2", "property": "relaxed structure and ground state", "method": {"name": "B3LYP", "program": "dft", "in_general": "The crystal is relaxed with density functional theory in a plane-wave PAW code, using B3LYP, a hybrid functional that was fitted to molecules, with a fifth of exact exchange, with spin. DFT starts from a learned potential's guess (PET-MAD or PET-OMat) where that lies near the starting structure, and from the starting structure too where the guess goes far. A few collinear magnetic orders are tried wherever a moment survives, and the relaxation keeps the starting symmetry unless such an order lowers it. All this is at 0 K, for perfectly ordered crystals, without zero-point energy, spin–orbit coupling, a Hubbard U or long-range dispersion forces. Here r²SCAN relaxes each crystal first and searches its magnetic orders. B3LYP then relaxes it again on a coarser k-mesh, and its energy is corrected to the usual mesh by the change that r²SCAN shows between the two. In HSE06, where we tested it, that leaves an error of about 2 meV per atom in an insulator, and up to 20 in a metal. Where both functionals give a crystal no moments and a gap of over 0.15 eV, and r²SCAN shows that the coarser mesh displaces its structure, that is corrected in the same way.", "caveats": ["Spin–orbit coupling, which is left out, may narrow this gap. In our tests on 266 insulators with bismuth, pooled over methods from PBE and r²SCAN to hybrids and G₀W₀, it took 0.45 eV off the gap in the median, and up to 1.7."]}, "structure": {"cell": {"a": 13.688, "b": 5.701, "c": 9.316, "beta": 96.25}, "sites": [["Bi", "2a", 0, 0, 0], ["Bi", "4c", 0.0668, 0.6156, 0.7148], ["Bi", "4c", 0.1251, 0.0191, 0.4228], ["Bi", "4c", 0.1935, 0.6058, 0.1377], ["O", "2b", 0, 0.812, 0.5], ["O", "4c", 0.0568, 0.8326, 0.2265], ["O", "4c", 0.1052, 0.7361, 0.9512], ["F", "2b", 0, 0.2999, 0.5], ["F", "4c", 0.0582, 0.3469, 0.2147], ["F", "4c", 0.1466, 0.9608, 0.6921], ["F", "4c", 0.1823, 0.2501, 0.9839], ["F", "4c", 0.1915, 0.6706, 0.4647], ["F", "4c", 0.2462, 0.958, 0.2461]], "relaxed_in": "B3LYP", "starting_structure": "a measured one from the Crystallography Open Database", "before_relaxation": {"space_group": "C2", "cell": {"a": 13.524, "b": 5.529, "c": 9.189, "beta": 96.17}, "sites": [["Bi", "2a", 0, 0, 0], ["Bi", "4c", 0.0689, 0.6034, 0.7129], ["Bi", "4c", 0.1258, 0.0182, 0.4208], ["Bi", "4c", 0.1939, 0.5904, 0.1396], ["O", "2b", 0, 0.7394, 0.5], ["O", "4c", 0.076, 0.8084, 0.23], ["O", "4c", 0.101, 0.7234, 0.958], ["F", "2b", 0, 0.3204, 0.5], ["F", "4c", 0.053, 0.3134, 0.215], ["F", "4c", 0.141, 0.9934, 0.703], ["F", "4c", 0.181, 0.2354, 0.983], ["F", "4c", 0.195, 0.6744, 0.446], ["F", "4c", 0.245, 0.9864, 0.233]]}}, "values": {"volume_Å3_per_atom": 15.71, "density_g_per_cm3": 8.05, "formation_energy_eV_per_atom": -2.105, "band_gap_eV": 5.62, "least_direct_gap_eV": 5.62, "magnetic_order": "none"}, "measured": ["Measured at 293 K: a = 13.524 Å, b = 5.529 Å, c = 9.189 Å and β = 96.17° (European Journal of Solid State and Inorganic Chemistry 31, 943, 1994; COD 6000685). The relaxed volume is 5.8% larger. In the measured cell, the relaxed fractional coordinates put the farthest atom 0.36 Å from its measured place. One F atom's nearest neighbours in the measured crystal include O at 2.32 Å, and in the relaxed one those two lie 2.92 Å apart."], "notes_on_the_results": {"notes": ["Relaxed Bi₇O₅F₁₁: space group C2, 23 atoms in the primitive cell, 15.71 Å³ per atom, 8.05 g/cm³", "Neighbours: Bi1 has 4 O (2 at 2.17 and 2 at 2.37 Å) and 4 F (2 at 2.86 and 2 at 2.89 Å). Bi2 has 3 O (1 at 2.21, 1 at 2.31 and 1 at 2.39 Å) and 4 F at 2.27 to 2.77 Å [1 more F at 3.05 Å]. Bi3 has 6 F (1 at 2.20 and 5 at 2.49 to 2.78 Å) and 2 O at 2.23 and 2.26 Å. Bi4 has 2 O at 2.14 and 2.49 Å and 5 F at 2.30 to 2.69 Å [1 more F at 3.07 Å]. O1 and O2 have 4 Bi at 2.21 to 2.49 Å. O3 has 3 Bi (1 at 2.14, 1 at 2.17 and 1 at 2.31 Å). F1 and F2 have 4 Bi at 2.44 to 2.86 Å. F3 and F6 have 3 Bi at 2.27 to 2.70 Å. F4 has 3 Bi (1 at 2.30, 1 at 2.48 and 1 at 2.89 Å, the nearest two 125° apart). F5 has 2 Bi at 2.20 and 2.75 Å (134° apart). The shortest Bi–Bi distance is 3.60 Å.", "DFT ends in this structure both from the starting structure and from a learned potential's guess. Those two relaxations were in r²SCAN, from whose result B3LYP went on.", "Formation energy: −2.105 eV per atom, from rhombohedral Bi (space group R-3m), O₂ molecules and F₂ molecules.", "Magnetism: no moments.", "r²SCAN had relaxed the crystal to 14.89 Å³ per atom.", "Band gap (B3LYP): 5.62 eV, direct, at the zone-boundary point k = (1, 0, 0). The conduction bands are as low at the zone-boundary point k = (0, 0, 0.5), to within 0.01 eV. Spin–orbit coupling, which is left out, may narrow this gap. In our tests on 266 insulators with bismuth, pooled over methods from PBE and r²SCAN to hybrids and G₀W₀, it took 0.45 eV off the gap in the median, and up to 1.7. On this structure r²SCAN's gap is 4.47 eV, and direct. Here k is in the reciprocal axes of the conventional cell."]}, "run_times": {"this_calculation": ["The learned potential PET-MAD, first guess at the structure, which DFT may not use (23 atoms): 12 s on 4 vCPUs (AMD EPYC).", "r²SCAN single point, 3 runs (23 atoms): from 7 s (12 k-points) to 36 s (30 k-points, spin-polarised) on 4 vCPUs (AMD EPYC), summing to 79 s.", "r²SCAN single point, 2 runs (23 atoms, 108 k-points): 13 to 14 s each on 16 vCPUs (AMD EPYC).", "r²SCAN relaxation, 2 runs (23 atoms, 7 steps): 11 s (24 k-points) and 17 s (30 k-points) on 16 vCPUs (AMD EPYC).", "B3LYP relaxation (23 atoms, 12 k-points, 8 steps): 2.7 min on 16 vCPUs (AMD EPYC).", "r²SCAN single point with band energies, 2 runs (23 atoms, 30 k-points): 18 s (bands at 49 k-points) and 26 s (bands at 79 k-points) on 16 vCPUs (AMD EPYC).", "B3LYP single point with band energies (23 atoms, 24 k-points, bands at 5 k-points): 47 s on 16 vCPUs (AMD EPYC).", "Together these used 88 vCPU-minutes."]}}